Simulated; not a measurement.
{"formula": "Y5Co2Sb", "space_group": "Fmmm", "property": "electric field gradients and quadrupole couplings", "method": {"name": "r²SCAN", "program": "dft", "known_error": "In our tests on 74 crystals, none a known magnet or with a U, 83 quadrupole couplings lay typically 10% from the measured ones, but small ones can be far off, and in four salts with nearly degenerate d orbitals Fe's Mössbauer splittings were mostly 1.6 to 3 times too large."}, "notes": ["The gradients are for atoms at rest. Vzz is the tensor's principal value of largest size. A coupling is the size of eQVzz/h, for the isotope's tabulated quadrupole moment Q (Stone, IAEA, INDC(NDS)-0833, 2021). A site's number counts its element's sites in the structure's order.", "Spin–orbit coupling is left out, which can move the gradients at and beside Sb. In our tests it moved some heavy elements' by next to nothing, and Bi's in Bi₂Se₃ by over half.", "The gradients are those of the magnetic state, whose order, uneven filling of the orbitals or slight distortion can give a site a gradient or an asymmetry that the structure's symmetry forbids. Where it makes a site's atoms differ, the largest is given. An NQR line leaves out the hyperfine field of that order, which would split it.", "The remaining notes are on the crystal's structure and ground state.", "r²SCAN puts the magnetic metals Cr, Fe and Co too low in energy beside many of their compounds, so one that has been made can seem unstable, most of all where that element is among its competing phases.", "r²SCAN can give a metal moments that are too large, or that the real one lacks, and can choose the wrong order."], "caution": "Some of these results are doubtful; see the notes after them.", "values": {"sites": {"Y1": {"Vzz_1e21_V_per_m2": 8.21, "asymmetry": 0.39}, "Y2": {"Vzz_1e21_V_per_m2": -3.19, "asymmetry": 0.67}, "Y3": {"Vzz_1e21_V_per_m2": -1.64, "asymmetry": 0.84}, "Co1": {"Vzz_1e21_V_per_m2": -1.43, "asymmetry": 0.01, "isotope": "59Co", "quadrupole_coupling_size_MHz": 14.5, "highest_NQR_line_MHz": 3.11}, "Co2": {"Vzz_1e21_V_per_m2": -1.36, "asymmetry": 0.82, "isotope": "59Co", "quadrupole_coupling_size_MHz": 13.8, "highest_NQR_line_MHz": 2.74}, "Sb": {"Vzz_1e21_V_per_m2": -3.67, "asymmetry": 0.27, "Vzz_axis": "along a", "isotope": "121Sb", "quadrupole_coupling_size_MHz": 48.2, "highest_NQR_line_MHz": 14.3}}}, "structure": {"cell": {"a": 10.81, "b": 10.89, "c": 13.487}, "sites": [["Y", "8e", 0.25, 0.25, 0], ["Y", "16m", 0, 0.16, 0.142], ["Y", "16n", 0.1567, 0, 0.3679], ["Co", "8g", 0.106, 0, 0], ["Co", "8h", 0, 0.3623, 0], ["Sb", "8f", 0.25, 0.25, 0.25]], "relaxed_in": "r²SCAN", "starting_structure": "a calculated one, made by putting other elements into a structure from the Materials Project or the Crystallography Open Database and relaxing it with the learned potential PET-OMat"}, "ground_state": {"method": "r²SCAN", "program": "dft", "energy_above_hull_meV_per_atom": 39, "magnetic_order": "antiferromagnetic"}, "notes_on_the_results": {"notes": ["By Löwdin's projections, Sb's p orbital along the axis of Vzz holds 1.33 electrons, and the two across it 1.32 each on average. These counts move charge from anions to cations, so they compare only between sites with like neighbours, and to about 0.03 electron. In our tests an imbalance of under 0.2 electron followed the gradient poorly.", "At Y1, Y2, Y3, Co1 and Co2, a coarser mesh of k-points may change the gradient by up to a quarter, or by 0.04 × 10²¹ V/m² where it is small.", "Where the asymmetry is near 1, Vzz's sign and axis say little.", "The remaining notes are on the crystal's structure and ground state.", "The crystal's relaxation began in space group I4/mcm with 16 atoms in the primitive cell, and didn't keep that symmetry.", "Against the structure on which the magnetic orders were first compared, the lowest one's relaxation strains the crystal by up to 1.2% and shifts atoms by up to 0.28 Å."]}, "run_times": {"this_property": ["r²SCAN single point with electric field gradients, 2 runs (32 atoms, spin-polarised): 2.9 min (60 k-points) and 7.7 min (128 k-points) on 16 vCPUs.", "r²SCAN single point (32 atoms, 128 k-points, spin-polarised): 4.5 min on 16 vCPUs (AMD EPYC).", "Together these used 4.0 vCPU-hours."]}}